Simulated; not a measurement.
{"step": "CH3NH2* → CH3* + NH2*", "face": "CoSi(100)", "about": "Part of a network of reactions for the thermal atomic layer deposition of CoSi on itself. The slab was cut from the crystal at rev-vdW-DF2's lattice (a = 4.419 Å), and is 7.5 Å thick, with its lowest 50% of atoms held and Co and Si outermost. In rev-vdW-DF2 it had the lowest surface energy, by only 1 to 3%, of 29 endings of 6 low-index faces that aren't polar, each in its smallest cell, at chemical potentials midway between those of the film's equilibria with its two neighbouring solids. In rev-vdW-DF2's tests of this slab with Cl, CO and an adatom, a finer k-mesh than the energies' moved an energy of adsorption by up to 0.008 eV (0.5%), a wider cell (where the site was the same) by 0.005 eV (0.3%), and more held layers by 0.01 eV (0.7%), where the percentages are of those energies' mean size. The clean slab has no moment in rev-vdW-DF2, but r²SCAN+rVV10 has a magnetic state that is 20 meV an atom lower, which isn't used.", "method": "Plane-wave PAW DFT in our DFT code. rev-vdW-DF2 made the structures and vibrations, from starts that learned potentials proposed, and r²SCAN+rVV10, optB88-vdW and RPBE are single points on those structures. optB88-vdW is close kin to rev-vdW-DF2, so their agreement shows little, and RPBE has no dispersion, so it binds large fragments too weakly. A star marks what is adsorbed. Each fragment is alone in its cell on a clean face, where a film that grows is crowded and rough. Energies are electronic, with no zero-point energy unless they say so. The slab is Co48Si48, with its lowest 48 atoms held, in a cell of 1.17 nm² by 25 Å, with a dipole correction. Its k-mesh is 2×2 shifted for structures and 3×3 for energies, which are extrapolated from a Gaussian smearing of 0.2 eV. Each energy had a search for lower electronic states. rev-vdW-DF2's also tested for a magnet, and the other methods have spin only where it found one. Wavenumbers are with the slab held still, so by the reduced mass the stretch of a bond to one of its atoms is too low, by up to about half where that atom is much the lighter. Reactants and products are each at their lowest found, and apart, from runs that aren't among those timed here. Free molecules and solids were relaxed in rev-vdW-DF2 too, in cells and meshes of their own, and each method has one cutoff for them and the slab. Atoms count as bonded within 1.22 times the sum of their covalent radii plus 0.1 Å, and hollows of different stacking aren't told apart.", "search": "The learned potential PET-MAD began 18 scans and 40 guesses with the bonds half made, and refined the lowest, which it also tried at 24 other places. Another learned potential climbed from 32 copies of the lowest tops. DFT tried 1 of the lowest paths, and a lower one may exist. Moves between sites and conformers are taken to be faster than the step. One calculator jumped between all these structures, which is the likely cause of any warning on its trajectory's energy.", "known_errors": ["Against 15 barriers of small molecules on Ru, Rh, Ir and NiAl, derived from measurements (three are those of functionals that match molecular beams, one of them RPBE), the mean absolute error was 0.41 eV (46% of the mean size) in rev-vdW-DF2, 0.50 (55%) in r²SCAN+rVV10, 0.35 (39%) in optB88-vdW and 0.16 (18%) in RPBE. On average rev-vdW-DF2 put the 7 from the gas 0.56 eV (77%) too low, the 5 splittings on the surface 0.29 eV (31%) too low and the 3 recombinations 0.28 eV (22%) too high. In rev-vdW-DF2, 29 differences between them of over 0.2 eV (0.87 on average) were 58% off, and 86% had the right sign. So rev-vdW-DF2 missed our pass mark (0.2 eV and 25%, with differences under 50% off and 85% right in sign). RPBE met it. Trends between faces are barely tested. No measured case had a halogen, a precursor or a large ligand, or was on Mo or a silicide.", "A random 162 steps were searched again on PET-MAD alone, about three times as hard and from another seed. In rev-vdW-DF2 its top was over 0.1 eV lower (about 14% of a typical barrier) in 24, and that much higher in 11. Only 10 of the lower ones were converged saddles that lead to the products, and those were at most 0.5 eV lower.", "As a test of the program alone, VASP made r²SCAN+rVV10 single points on the same structures for 1099 steps of smaller fragments without spin. Its barriers differed from our DFT code's by a mean 0.004 eV (0.6% of their mean size), and by at most 0.03."], "outcome": "On the lowest proposed path DFT couldn't converge this step's saddle, so the barrier is only an estimate, which may be too high or too low. The top is no stationary point: DFT relaxed it with its reacting coordinates held where PET-MAD's path was highest, and with springs on any other bond within the adsorbate that was about to part. ", "reaction_energy_eV": {"rev-vdW-DF2": -0.37, "r²SCAN+rVV10": -0.52, "optB88-vdW": -0.36, "RPBE": -0.29, "range": "0.23 eV, 60% of their mean size (0.16 eV without RPBE)", "signs": "agree"}, "in_rev-vdW-DF2": {"apart": {"CH3NH2*": "N to 1 Co", "CH3*": "C to 1 Co and 1 Si; H to 1 Co", "NH2*": "N to 1 Co and 1 Si"}, "at_the_top": {"bonds_to_the_slab_Å": {"C1–Co(s)": [1.91], "H4–Co(s)": [1.59], "N5–Si(s)": [1.81]}, "own_bonds_Å": {"C1–H2": 1.09, "C1–H3": 1.1, "C1–H4": 1.26, "N5–H6": 1.02, "N5–H7": 1.02}, "bader_charge_e": -0.63, "bader_charges_e": {"C1": -0.13, "H2": 0.04, "H3": 0.04, "H4": -0.02, "N5": -1.3, "H6": 0.37, "H7": 0.36}, "work_function_eV": {"clean": 4.79, "with_it": 4.17}, "d_band_centre_of_the_bonded_atoms_when_clean_eV": -1.05, "largest_move_of_a_slab_atom_Å": 0.21, "wavenumbers_cm-1": "309i 94 133 194 353 448 460 537 623 684 760 904 1140 1336 1450 1481 1806 2997 3072 3342 3453"}}, "notes": ["No barrier was sought between the gas and its adsorbed state."], "doubts": ["Some of these results are doubtful; see the notes after them."], "notes_on_the_results": {"doubts": ["NH2* has a moment, but r²SCAN+rVV10 would make the whole slab a magnet. So that method ran without spin, and its energy includes rev-vdW-DF2's change with spin, of -0.00 eV."]}, "run_times": ["a search for a fragment's poses with the learned potential PET-MAD (103 atoms): 256 s on 16 vCPUs (AMD EPYC).", "a search for a step's saddles with the learned potential PET-MAD (103 atoms): 1,561 s on 16 vCPUs (AMD EPYC).", "rev-vdW-DF2 search for a saddle and its ends in our DFT code, with the learned potential PET-MAD choosing the steps, 2 runs (103 atoms): 663 to 5,093 s each on 16 vCPUs (AMD EPYC).", "rev-vdW-DF2 relaxation of a slab in our DFT code (96 atoms): 26 s on 16 vCPUs (AMD EPYC).", "rev-vdW-DF2 single point on a slab in our DFT code, with a search for lower electronic states, 3 runs (96 to 103 atoms): 18 to 585 s each on 16 vCPUs (AMD EPYC).", "r²SCAN+rVV10 single point on a slab in our DFT code, with a search for lower electronic states, 2 runs (96 to 103 atoms): 173 to 312 s each on 16 vCPUs (AMD EPYC).", "optB88-vdW single point on a slab in our DFT code, with a search for lower electronic states, 2 runs (96 to 103 atoms): 42 to 79 s each on 16 vCPUs (AMD EPYC).", "RPBE single point on a slab in our DFT code, with a search for lower electronic states, 2 runs (96 to 103 atoms): 36 to 68 s each on 16 vCPUs (AMD EPYC).", "searches for saddles and their ends with a learned potential, and not DFT (103 atoms): 10 s on one shared H100.", "rev-vdW-DF2 force constants of an adsorbate by finite differences in our DFT code, 2 runs (103 atoms): 431 to 587 s each on 16 vCPUs (AMD EPYC)."]}